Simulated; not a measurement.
{"fragment": "SiCl4", "formula": "SiCl4", "face": "NiSi₂(111)", "about": "Part of a network of reactions for the thermal atomic layer deposition of NiSi2 on itself. The slab was cut from the crystal at rev-vdW-DF2's lattice (a = 5.437 Å), and is 10.9 Å thick, with its lowest 50% of atoms held and Si outermost. In rev-vdW-DF2 it had the lowest surface energy of 18 endings of 9 low-index faces that aren't polar, each in its smallest cell, at chemical potentials midway between those of the film's equilibria with its two neighbouring solids. In rev-vdW-DF2's tests of this slab with Cl, CO and an adatom, a finer k-mesh than the energies' moved an energy of adsorption by up to 0.02 eV (2.5%), a wider cell (where the site was the same) by 0.009 eV (1.1%), and more held layers by 0.01 eV (1.2%), where the percentages are of those energies' mean size.", "method": "Plane-wave PAW DFT. rev-vdW-DF2 made the structures and vibrations, from starts that learned potentials proposed, and r²SCAN+rVV10, optB88-vdW and RPBE are single points on those structures. optB88-vdW is close kin to rev-vdW-DF2, so their agreement shows little, and RPBE has no dispersion, so it binds large fragments too weakly. A star marks what is adsorbed. Each fragment is alone in its cell on a clean face, where a film that grows is crowded and rough. Energies are electronic, with no zero-point energy unless they say so. The slab is Ni36Si72, with its lowest 54 atoms held, in a cell of 1.15 nm² by 30 Å, with a dipole correction. Its k-mesh is 2×2 shifted for structures and 3×3 shifted for energies, which are extrapolated from a Gaussian smearing of 0.2 eV. Each energy had a search for lower electronic states. rev-vdW-DF2's also tested for a magnet, and the other methods have spin only where it found one. Free molecules and solids were relaxed in rev-vdW-DF2 too, in cells and meshes of their own, and each method has one cutoff for them and the slab. Atoms count as bonded within 1.22 times the sum of their covalent radii plus 0.1 Å, and hollows of different stacking aren't told apart. Wavenumbers are with the slab held still, so by the reduced mass the stretch of a bond to one of its atoms is too low, by up to about half where that atom is much the lighter.", "search": "The learned potential PET-MAD relaxed 112 starts, which were made by bringing the free molecule down onto the face, so a form that lies behind a barrier isn't among them. It then tried 96 changes to the lowest. Another learned potential relaxed 144 more starts. DFT relaxed 5 of the proposed structures.", "known_errors": ["Against 9 binding energies of H, O and small molecules on Ru, Rh and Ir, derived from measurements, the mean absolute error was 0.33 eV (29% of the mean size) in rev-vdW-DF2, 0.49 (43%) in r²SCAN+rVV10, 0.33 (29%) in optB88-vdW and 0.29 (25%) in RPBE. In rev-vdW-DF2, all of them were too strong. RPBE's error is mostly that of NH₃ and two alkanes, which it binds too weakly or not at all. In rev-vdW-DF2, 7 differences between them of over 0.2 eV (0.61 on average) were 25% off, and 100% had the right sign. So rev-vdW-DF2 missed our pass mark (0.2 eV and 25%, with differences under 50% off and 85% right in sign). Trends between faces are barely tested. No measured case had a halogen, a precursor or a large ligand, or was on Mo or a compound.", "A random 75 early fragments were searched again, about three times as hard and from another seed. In rev-vdW-DF2 that found a state over 0.1 eV lower (3% of a mean formation energy) in 6 of them, by at most 0.8 eV. The larger ones among them had had about 50 to 65 starts on PET-MAD, where later ones have 112."], "adsorption_energy_eV": {"reaction": "SiCl4(g) → SiCl4*", "rev-vdW-DF2": -0.4, "r²SCAN+rVV10": -0.42, "optB88-vdW": -0.52, "RPBE": 0.23, "range": "0.75 eV, 191% of their mean size (0.12 eV without RPBE)", "signs": "differ, but only by RPBE's"}, "formation_energy_eV": {"reaction": "4 HCl(g) + SiH4(g) → SiCl4* + 4 H2(g)", "rev-vdW-DF2": -3.56, "r²SCAN+rVV10": -3.75, "optB88-vdW": -3.77, "RPBE": -2.52, "range": "1.25 eV, 37% of their mean size (0.21 eV without RPBE)", "signs": "agree"}, "desorption": {"about": "Whole, by detailed balance with an ideal gas, assuming that every collision sticks with no barrier, on 15 sites a nm². It may react sooner. The adsorbate's atoms vibrate harmonically on a rigid slab, with imaginary modes and those under 50 cm⁻¹ raised to that, which understates the entropy of what is loosely bound.", "°C": [200, 300, 400], "rev-vdW-DF2_zero_point_change_on_adsorbing_eV": 0.02, "free_energy_of_adsorption_at_10_Pa_eV": {"rev-vdW-DF2": [0.77, 1.0, 1.23], "r²SCAN+rVV10": [0.75, 0.98, 1.21], "optB88-vdW": [0.66, 0.89, 1.12]}, "log10_rate_constant_per_s": {"rev-vdW-DF2": [12.0, 12.6, 12.9], "r²SCAN+rVV10": [11.8, 12.4, 12.8], "optB88-vdW": [10.8, 11.6, 12.1], "range": [1.2, 1.0, 0.8]}, "unbound_at_this_structure_or_too_weakly_bound_for_a_rate_in": ["RPBE"]}, "in_rev-vdW-DF2": {"bonded": "no bond to the slab", "bonds_to_the_slab_Å": "none, and the nearest contact is 3.83 Å", "own_bonds_Å": {"Cl1–Si2": 2.03, "Si2–Cl3": 2.04, "Si2–Cl4": 2.04, "Si2–Cl5": 2.04}, "bader_charge_e": -0.04, "bader_charges_e": {"Cl1": -0.71, "Si2": 2.86, "Cl3": -0.73, "Cl4": -0.73, "Cl5": -0.73}, "work_function_eV": {"clean": 4.74, "with_it": 4.64}, "largest_move_of_a_slab_atom_Å": 0.01, "wavenumbers_cm-1": "14 14 20 34 37 37 140 140 206 206 206 394 578 578 594", "structure_Å": "Cl1 0.00 0.00 5.93; Si2 0.00 0.01 3.89; Cl3 -1.67 0.97 3.22; Cl4 -0.01 -1.92 3.21; Cl5 1.66 0.97 3.22"}, "run_times": ["a search for a fragment's poses with the learned potential PET-MAD (113 atoms): 900 s on 16 vCPUs (AMD EPYC).", "relaxations with a learned potential, and not DFT (113 atoms): 18 s on one shared H100.", "rev-vdW-DF2 relaxation of a slab, 6 runs (108 to 113 atoms): 33 to 210 s each on 16 vCPUs (AMD EPYC).", "rev-vdW-DF2 single point on a slab, with a search for lower electronic states, 3 runs (108 to 113 atoms): 26 to 563 s each on 16 vCPUs (AMD EPYC).", "r²SCAN+rVV10 single point on a slab, with a search for lower electronic states, 2 runs (108 to 113 atoms): 134 to 154 s each on 16 vCPUs (AMD EPYC).", "optB88-vdW single point on a slab, with a search for lower electronic states, 2 runs (108 to 113 atoms): 47 to 66 s each on 16 vCPUs (AMD EPYC).", "RPBE single point on a slab, with a search for lower electronic states, 2 runs (108 to 113 atoms): 34 to 65 s each on 16 vCPUs (AMD EPYC).", "rev-vdW-DF2 force constants of an adsorbate by finite differences in the DFT code (113 atoms): 933 s on 16 vCPUs (AMD EPYC)."]}